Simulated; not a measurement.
{"property": "migration barrier of a dopant or an impurity", "host": "NiSi", "host_structure": "orthorhombic", "guest": "Ga", "defect": "Ga on a site of Ni, paired with a vacancy of Ni", "definition": "The highest point of the lowest path that was found on which the guest can travel without end in at least one direction, counted from the defect's lowest form (a form is a relaxed local minimum). As for diffusion in equilibrium, the path needn't pass through that form, though a guest that starts there has to get out of it first. Only paths on which the vacancy stays within 4.3 Å of the guest's site count, so the path has any way that the vacancy needs round the guest as well as their exchange. At most one host atom may be on a site of another element, and it has to stay near the guest. It leaves out the energy to form the vacancy.", "method": "Plane-wave PAW DFT in our DFT code, on the host's r²SCAN lattice, with the supercell fixed and all atoms free. Forms were relaxed from many starts and joined by climbing-image elastic bands, in r²SCAN at 420 eV, in 96 sites with 2×2×2 k-points. In all it took 46 relaxations and 76 bands in r²SCAN. r²SCAN's barrier is from single points on the deciding structures, at 520 eV with 4×4×4 k-points. It has no spin polarisation. There is no zero-point, thermal, spin–orbit or added dispersion term.", "known_errors": "r²SCAN missed 10 measured activation energies of solutes in Cu and Al by 0.23 eV on average (at worst 0.56 too low). No other host was checked. The search can miss a lower form or path. A second one, with other random starts and twice the effort, moved 3 of 97 barriers by over 0.1 eV. VASP, on the same structures, came within 0.02 eV of 18 r²SCAN barriers of closed-shell defects in hosts with a gap, on average, and 0.11 at worst.", "migration_barrier_eV": {"r2SCAN": 2.25}, "r2SCAN_barrier_is_for_travel": "along [0 1 0]", "highest_hop_in_which_the_guest_moves": {"top_over_the_lowest_form_eV": {"r2SCAN": 1.15}, "top_over_its_own_lower_end_in_r2SCAN_as_relaxed_eV": 0.97}, "directions": {"about": "These are r²SCAN's as relaxed, and those by extent count from form A. Directions and planes are in the conventional cell, and stand for their equivalents, which together may span more dimensions than one path does. All but the lowest had a lighter search, and so are upper bounds.", "r2SCAN_barriers_by_extent_of_travel_eV": {"along [0 1 0]": 2.25, "in all three dimensions": 2.43}}, "path": {"about": "Structures and energies here are r²SCAN's as relaxed, before the final single points, and energies count from form A. A letter stands for all of a form's copies by symmetry, and a hop may be taken either way. Up to five of the lowest forms are listed, with those on the path. Other atoms than those named may lie well off their sites.", "forms": {"A": {"r2SCAN_energy_eV": 0.0, "is": "Ga on a site of Ni, with a site of Ni empty 3.9 Å from its own. Nearest to the guest are 6 Si at 2.42 to 2.62 Å and 4 Ni at 2.55 to 2.73 Å."}, "B": {"r2SCAN_energy_eV": 0.03, "is": "Ga 0.5 Å from a site of Si, with a site of Ni empty 2.3 Å from its own, and a host atom on another element's site. Nearest to the guest are 4 Ni at 2.32 to 2.54 Å and 3 Si at 2.64 to 2.81 Å."}, "C": {"r2SCAN_energy_eV": 0.05, "is": "Ga on a site of Ni, with a site of Ni empty 4.2 Å from its own. Nearest to the guest are 6 Si at 2.43 to 2.61 Å and 4 Ni at 2.57 to 2.77 Å."}, "D": {"r2SCAN_energy_eV": 0.06, "is": "Ga 0.5 Å from a site of Si, with a site of Ni empty 2.3 Å from its own, and a host atom on another element's site. Nearest to the guest are 2 Ni at 2.33 to 2.37 Å, 5 Si at 2.54 to 2.86 Å and 2 Ni at 2.66 to 2.69 Å."}, "E": {"r2SCAN_energy_eV": 0.14, "is": "Ga on a site of Ni, with a site of Ni empty 4.2 Å from its own. Nearest to the guest are 6 Si at 2.49 to 2.64 Å and 4 Ni at 2.58 to 2.67 Å."}, "F": {"r2SCAN_energy_eV": 0.16, "is": "Ga on a site of Ni, with a site of Ni empty 2.7 Å from its own. Nearest to the guest are 6 Si at 2.44 to 2.58 Å and 3 Ni at 2.56 to 2.61 Å."}, "G": {"r2SCAN_energy_eV": 0.25, "is": "Ga on a site of Ni, with a site of Ni empty 2.6 Å from its own. Nearest to the guest are 6 Si at 2.41 to 2.58 Å and 3 Ni at 2.56 to 2.69 Å."}, "H": {"r2SCAN_energy_eV": 1.35, "is": "Ga on a site of Ni, with a site of Ni empty 2.6 Å from its own. Nearest to the guest are 1 Ni at 2.30 Å, 6 Si at 2.36 to 2.70 Å and 2 Ni at 2.57 to 2.63 Å."}}, "hops": [{"hop": 1, "between": ["F", "H"], "largest_moves": "Ni by 2.3 Å", "r2SCAN_energies_along_it_eV": [0.16, 0.33, 1.03, 1.89, 2.25, 1.94, 1.45, 1.35], "is_the_highest": true}, {"hop": 2, "between": ["G", "H"], "largest_moves": "Ni by 1.9 Å", "r2SCAN_energies_along_it_eV": [0.25, 0.58, 1.55, 1.97, 1.7, 1.49, 1.35]}, {"hop": 3, "between": ["F", "F"], "largest_moves": "Ga by 2.6 Å", "r2SCAN_energies_along_it_eV": [0.16, 0.32, 0.9, 1.13, 0.98, 0.61, 0.32, 0.16]}], "a_sequence_of_hops_that_repeats": [1, 2, 2, 1, 3], "at_the_highest_saddle": "Nearest to the guest are 3 Ni at 2.32 to 2.65 Å and 6 Si at 2.42 to 2.64 Å.", "r2SCAN_top_of_the_lowest_path_found_that_passes_through_A_as_relaxed_eV": 2.35}, "r2SCAN_as_relaxed_by_sites_in_the_supercell_eV": {"96": 2.25}, "structures": {"about": "The cells are the host's r²SCAN ones. The atoms are those within 4.5 Å of the guest, in Å from it, as r²SCAN relaxed them. The saddle needn't lie beside the lowest form.", "space_group": "Pnma (62)", "conventional_cell_ang": [[5.101, 0.0, 0.0], [0.0, 3.352, 0.0], [0.0, 0.0, 5.566]], "supercell_ang": [[0.0, 0.0, -11.131], [0.0, -10.057, -5.566], [-10.202, 0.0, -5.566]], "lowest_form": ["Ga 0.00 0.00 0.00", "Si -1.78 -0.05 -1.63", "Si -0.98 -1.84 1.34", "Si 1.70 1.74 -0.64", "Si 1.67 -1.82 -0.60", "Si -0.87 1.73 1.65", "Ni 2.46 -0.03 0.68", "Ni -2.50 -0.04 0.68", "Si 0.89 0.11 2.47", "Ni -0.07 1.61 -2.10", "Ni -0.06 -1.74 -2.10", "Ni 0.01 3.25 0.04", "Ni 0.01 -3.43 0.01", "Si 0.88 -0.07 -3.38", "Si 3.42 -0.05 -1.50", "Ni -0.08 -1.68 3.48", "Si -3.49 1.62 -0.58", "Si -3.49 -1.73 -0.56", "Si -1.66 3.29 -1.49", "Si 0.90 3.25 2.27", "Ni 2.47 1.62 -2.79", "Si -1.66 -3.43 -1.50", "Ni 2.47 -1.73 -2.77", "Ni 2.47 -1.73 2.79", "Ni 2.52 1.65 2.80", "Si 0.88 -3.40 2.23", "Ni -2.62 1.66 -2.81", "Ni -2.54 3.27 0.71", "Ni -2.63 -1.78 -2.78", "Ni -2.68 1.61 2.84", "Ni -2.65 -1.74 2.81", "Ni 2.56 3.32 0.71", "Ni -2.57 -3.42 0.69", "Ni 2.56 -3.43 0.71", "Si -1.68 -0.05 4.04"], "highest_saddle": ["Ga 0.00 0.00 0.00", "Ni -2.05 1.06 -0.23", "Si -1.01 -1.65 1.46", "Si 1.70 -1.65 -0.64", "Ni 2.41 0.15 0.66", "Si 0.89 0.13 2.42", "Si 1.57 1.95 -0.66", "Si -1.43 0.20 -2.16", "Si -0.93 2.00 1.45", "Ni -0.03 -1.57 -2.13", "Ni -0.02 -3.17 0.04", "Si 0.83 0.24 -3.32", "Ni 0.00 3.54 0.06", "Si -3.41 -1.31 -0.57", "Si 3.40 0.15 -1.49", "Si -1.71 -3.17 -1.47", "Ni -0.13 -1.55 3.57", "Ni -0.12 1.85 3.54", "Ni 2.47 -1.53 -2.79", "Si 0.82 -3.24 2.27", "Ni 2.43 -1.56 2.83", "Ni -2.60 -3.09 0.70", "Ni 2.47 1.81 -2.75", "Si -1.68 3.48 -1.48", "Ni 2.43 1.85 2.80", "Ni 2.52 -3.22 0.74", "Ni -2.65 -1.59 -2.81", "Ni -2.68 -1.57 2.92", "Si 0.86 3.55 2.26", "Ni -2.76 1.92 -2.71", "Ni -2.69 1.88 2.87", "Ni -2.61 3.45 0.72", "Ni 2.53 3.54 0.71", "Si -3.93 1.98 -0.53", "Si -1.74 0.17 4.10"]}, "warnings_in_any_run_including_those_set_aside": {"cutoff_below_recommended": "The cutoff of 420 eV is below the recommended 500 eV.", "neb_end_point": "The last end point is at least 1.025 eV higher than another geometry on the same side of the energy maximum, so the barrier from this end point is underestimated."}, "run_times": ["a stretch of the search, which is many r²SCAN relaxations and elastic bands, in our DFT code, 6 runs (95 atoms): 2,131 to 6,431 s each on 16 vCPUs (AMD EPYC).", "r²SCAN single point, at the higher cutoff and on the finer mesh, in our DFT code, 10 runs (95 atoms): 133 to 203 s each on 16 vCPUs (AMD EPYC)."]}